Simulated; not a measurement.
{"formula": "K(HF)(H2PO4)", "space_group": "P2_1/c", "property": "Bader charges", "method": {"name": "r²SCAN, with Bader's analysis of the density", "program": "our DFT code", "known_error": "In our tests on over 100 crystals, our DFT code's and VASP's mean charges of an element differed by 0.01 e in the median, and by about 0.3 e at most, in perchlorates, where our DFT code's match a calculation with all the electrons."}, "notes": ["Sites are numbered by element in the order of the structure's list, and are given only where an element's atoms differ by 0.05 e or more.", "A Bader charge is not an oxidation state: in a salt it's usually smaller, and in an alloy it also counts how the atoms share the space.", "Our own script averages the atoms' charges, and gives any maximum of the density on a bond between two like atoms of a non-metal or metalloid to those atoms.", "The remaining notes are on the crystal's structure and ground state.", "The gap in r²SCAN is typically 20 to 30% too narrow, by our tests."], "structure": {"cell": {"a": 6.166, "b": 12.117, "c": 6.985, "beta": 115.51}, "sites": [["K", "4e", 0.1417, 0.1326, 0.386], ["H", "4e", 0.0264, 0.6139, 0.7045], ["H", "4e", 0.4558, 0.7075, 0.2823], ["H", "4e", 0.4711, 0.5192, 0.3106], ["P", "4e", 0.3496, 0.6407, 0.5927], ["O", "4e", 0.0995, 0.6671, 0.5687], ["O", "4e", 0.3667, 0.6208, 0.3856], ["O", "4e", 0.4456, 0.5366, 0.7411], ["O", "4e", 0.475, 0.2386, 0.7889], ["F", "4e", 0.0262, 0.0752, 0.6934]], "relaxed_in": "r²SCAN", "starting_structure": "a measured one from the Crystallography Open Database"}, "values": {"mean_charges_e": {"K": 0.91, "H": 0.69, "P": 3.88, "O": -1.51, "F": -0.8}, "charges_of_unlike_sites_e": {"H1": 0.72, "H2": 0.67, "H3": 0.67, "O1": -1.54, "O2": -1.53, "O3": -1.48, "O4": -1.49}, "mean_basin_volumes_Å3": {"K": 19.9, "H": 1.2, "P": 2.9, "O": 18.0, "F": 18.6}}, "ground_state": {"method": "r²SCAN", "program": "our DFT code", "energy_above_hull_meV_per_atom": 0, "magnetic_order": "none"}, "run_times": {"this_property": ["Our DFT code, r²SCAN single point with Bader charges (40 atoms, 108 k-points): 24 s on 16 vCPUs (AMD EPYC)."]}}